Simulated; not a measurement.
{"material": "A free film of polar orthorhombic (Pca2₁) HfO2 with (101) faces, 8 layers of cations thick, at +3% biaxial strain, with 1 × (OH⁻ added on the polarisation's positive face and H⁺ added on its negative one) in the cell", "series": ["A free film of polar orthorhombic (Pca2₁) HfO2 with (101) faces, 8 layers of cations thick, with 1 × (OH⁻ added on the polarisation's positive face and H⁺ added on its negative one) in the cell. What changes is the strain.", "A free film of polar orthorhombic (Pca2₁) HfO2 with (101) faces, 8 layers of cations thick, at +3% biaxial strain. What changes is what cancels the polarisation's bound charge.", "A free film of a compound in the phase polar orthorhombic (Pca2₁) with (101) faces, 8 layers of cations thick, at +3% biaxial strain, with 1 × (OH⁻ added on the polarisation's positive face and H⁺ added on its negative one) in the cell. What changes is the compound."], "method": "Plane-wave PAW DFT in VASP 6.6.1, with static nuclei and a 600 eV cutoff, on a neutral periodic film of Hf16O33H2 with 14 Å of vacuum and a dipole correction. It was cut from the crystal's r²SCAN+rVV10 structure (indexed on a cell of 5.225, 5.015 and 5.038 Å at 90.0°, 90.0° and 90.0°), with a face of 5.165 × 7.476 Å at 90.0°. Energies are on a 2×1 k-mesh that is shifted off Γ. Levels are on a 2×2 one with Γ, which can miss a band's edge, and so are HSE06's energies, as differences from r²SCAN+rVV10's. One-shot HSE06 is HSE06's energy and levels on r²SCAN+rVV10's orbitals, without self-consistency. There is no vibrational energy, substrate or electrode. The learned potential PET-MAD, with an electrostatic term of ours, relaxed 792 arrangements of a face on 1 cut of the crystal, with the inside held, and then 41 whole films. It also relaxed 2 starts made from the forms that like films take at another thickness or strain, in a smaller cell or in a like compound. With steps from PET-MAD, r²SCAN+rVV10 relaxed 3 structures, and this is the lowest that keeps the phase. The others ended +0.18 and +0.19 eV from it. No larger cell was searched, and no other phase unless this film or a like one fell into it. Every atom was free, with no symmetry. The other functionals' values are single points on that structure and on its crystal's. By our own marks, a film keeps its phase if at most a twentieth of its middle layers' bonds break, as few are new, and as vectors they lie within 0.35 Å of the crystal's on average. A bond that moves by over 1.2 Å counts as broken.", "known_errors": ["We have no measured energy for this sort of ending.", "The crystals' ionisation energies in HSE06, one-shot or self-consistent, against 9 from photoemission on oxides and GaN: 7% off on average (our mark is 10%), and 3 are too large in size; the changes between them are 71% off (mark 50%), and 24 of 27 go the right way. This missed our marks.", "A search with twice the effort, from another seed, found a lower form, by over 0.02 J/m², in 3 of 34 films with an ending or moved ions that keep their phase. The largest gain was 0.09 J/m², or 8% of their mean surface energy.", "The records give the forms so found, but a film with no such start may have missed as much.", "With hydrogen on the faces, the levels depend on which of several nearly tied arrangements is lowest. In 33 of our first 94 watered films with several forms, those within 0.1 eV of each other differed by over 0.5 eV in the vacuum's step, and by up to 1.9 eV, or 30% of an ionisation energy.", "In PBEsol, Quantum ESPRESSO's energies for each area differ from VASP's by 1.1% on average, in 82 of our bare films.", "On average over the 348 of our bare HfO2 films that had both, one-shot HSE06 differs from self-consistent HSE06 by 0.3% in the energy for each area, +0.05 eV (+0.6%) in the ionisation energy and +0.13 eV (+2.5%) in the gap.", "Another code, our DFT code, with its own PAW files, puts the polar, antipolar and tetragonal crystals' r²SCAN+rVV10 energies over the monoclinic's within 2.1 meV per cation of VASP's, and within 3.5%."], "doubts": ["Some of these results are doubtful; see the notes after them."], "thickness_at_the_crystal's_density_nm": 1.42, "r²SCAN+rVV10_phase": "Of the 81 bonds that its middle has as cut, it has broken 0, and it has made 1 new. As vectors they lie 0.11 Å from the crystal's. The coordination there is 6.7. So it keeps its phase.", "energies": {"about": "The film's energy over that of its crystal under the same strain and the gases, for the area of its two faces, so it's their mean. The cell takes up 1 H2O, as free molecules at 0 K.", "surface_energy_J_per_m2": {"r²SCAN+rVV10": 1.532, "r²SCAN": 1.313, "PBEsol": 1.217, "LDA": 1.359, "one-shot HSE06": 1.201, "HSE06": 1.196, "spread_as_percent_of_the_main_value": 22}, "the_compound's_usual_phase": "monoclinic (P2₁/c)", "the_film's_energy_over_that_phase's_crystal_and_the_gases_meV_per_cation": {"r²SCAN+rVV10": 576.2, "r²SCAN": 514.6, "PBEsol": 490.7, "LDA": 558.2, "one-shot HSE06": 495.7, "HSE06": 494.5}, "its_own_crystal's_part_of_that_meV_per_cation": {"r²SCAN+rVV10": 114.6, "r²SCAN": 118.9, "PBEsol": 124.1, "LDA": 149.0, "one-shot HSE06": 133.7, "HSE06": 134.2}, "energy_of_the_change_from_the_bare_film_eV": {"for": "each pair of charges", "r²SCAN+rVV10": -2.904, "r²SCAN": -2.774, "PBEsol": -2.549, "LDA": -2.7, "one-shot HSE06": -2.46, "HSE06": -2.451, "methods_agree_on_the_sign": "yes"}}, "r²SCAN+rVV10_stress": {"about": "The film's stress beyond its crystal's, as the mean of its two faces. It's positive where a face would shrink, and x is along the cell's first axis.", "surface_stress_N_per_m": {"xx": -2.51, "yy": 2.44, "xy": -0.59}, "the_crystal's_own_GPa": {"xx": 12.45, "yy": 8.34, "xy": 0.04}}, "r²SCAN+rVV10_polarisation": {"the_crystal's_bound_charge_by_formal_charges": "0.81 e on each face of the cell (33 μC/cm²), positive on the bottom", "opposite_charge_of_the_moved_ions_e": 1, "cations'_mean_shift_against_the_anions_along_x_y_and_the_normal_A": {"in_the_crystal": [0.0, -0.179, -0.179], "in_the_film's_middle": [0.0, -0.179, -0.204]}, "about_that_shift": "The film's is the crystal's, plus the mean change in each middle cation's offset from the centre of the 8 anions that are its nearest in the unstrained crystal.", "that_shift_in_the_middle_along_the_crystal's_as_percent_of_it": 107}, "levels_eV": {"the_top's_vacuum_over_the_bottom's": {"r²SCAN+rVV10": -1.75, "r²SCAN": -1.76, "PBEsol": -1.56, "LDA": -1.5, "HSE06": -1.96}, "about_the_edges": "Against the vacuum beside each face. The film's own edges are its last filled and first empty levels, wherever in the film they lie. The crystal's edges are those of the bulk, placed by the mean potential at the middle layers' cations, so they leave out surface states and confinement.", "the_film's_own_edges": {"r²SCAN+rVV10": {"top": {"ionisation_energy": 5.29, "electron_affinity": 1.67}, "bottom": {"ionisation_energy": 7.05, "electron_affinity": 3.43}, "gap": 3.62}, "one-shot HSE06": {"top": {"ionisation_energy": 6.05, "electron_affinity": 1.42}, "bottom": {"ionisation_energy": 7.81, "electron_affinity": 3.17}, "gap": 4.63}, "HSE06": {"top": {"ionisation_energy": 5.86, "electron_affinity": 1.47}, "bottom": {"ionisation_energy": 7.82, "electron_affinity": 3.43}, "gap": 4.39}}, "the_crystal's_edges": {"r²SCAN+rVV10": {"top": {"ionisation_energy": 5.86, "electron_affinity": 1.08}, "bottom": {"ionisation_energy": 7.62, "electron_affinity": 2.84}, "gap": 4.78}, "one-shot HSE06": {"top": {"ionisation_energy": 6.61, "electron_affinity": 0.58}, "bottom": {"ionisation_energy": 8.36, "electron_affinity": 2.34}, "gap": 6.03}, "HSE06": {"top": {"ionisation_energy": 6.49, "electron_affinity": 0.56}, "bottom": {"ionisation_energy": 8.45, "electron_affinity": 2.52}, "gap": 5.93}}, "change_in_the_crystal's_ionisation_energy_from_the_bare_film_as_the_faces'_mean": {"r²SCAN+rVV10": 0.17, "one-shot HSE06": 0.17, "HSE06": 0.2, "methods_agree_on_the_sign": "yes"}}, "r²SCAN+rVV10_structure": {"about": "Coordinations are Hoppe's effective ones, with their weighted bond lengths. An anion's charge is Bader's, with its hydrogens'. A face's anions are those down to 1.2 Å under its outer layer of cations.", "space_group_within_0.05_A": "P1", "its_cut_leaves_two_like_faces": false, "the_crystal": {"coordination": 6.6, "bond_A": 2.144, "bader_charge_e": 2.67, "anions": ["4 O on 3 cations at 2.11 Å, -1.33 e", "4 O on 4 cations at 2.20 Å, -1.34 e"]}, "layers_of_cations_from_the_top": {"coordination": [4.9, 6.4, 6.6, 6.7, 6.7, 6.8, 6.1, 5.6], "bond_A": [2.067, 2.143, 2.143, 2.148, 2.145, 2.145, 2.119, 2.092], "bader_charge_e": [2.59, 2.66, 2.66, 2.67, 2.66, 2.66, 2.64, 2.62]}, "spacings_between_them_A": [1.538, 1.889, 1.725, 1.807, 1.713, 1.958, 1.319], "their_changes_from_the_crystal's_percent": [-13.1, 6.7, -2.5, 2.1, -3.2, 10.7, -25.5], "each_face's_anions_and_any_foreign_ones_inside": {"top": ["1 O on 2 cations at 1.98 Å, -1.25 e", "3 O on 3 cations at 2.17 Å, -1.32 e", "1 OH on 2 cations at 2.25 Å, -0.71 e"], "bottom": ["1 O on 2 cations at 1.98 Å, -1.23 e", "3 O on 3 cations at 2.12 Å, -1.31 e", "1 OH on 1 cation at 1.93 Å, -0.63 e"]}, "cell_A": [[5.165, 0.0, 0.0], [0.0, 7.476, 0.0], [0.0, 0.0, 29.6]], "fractional_positions": {"H": "0.0762 0.9772 0.7633; 0.0671 0.1682 0.2367", "O": "0.8904 0.9787 0.7589; 0.5695 0.4753 0.7316; 0.0558 0.6071 0.7260; 0.4696 0.0063 0.7238; 0.0568 0.2332 0.6955; 0.4567 0.7353 0.6701; 0.9254 0.8587 0.6667; 0.5179 0.2577 0.6639; 0.9357 0.4981 0.6346; 0.5328 0.9909 0.6108; 0.0626 0.1152 0.6068; 0.4723 0.5175 0.6051; 0.0648 0.7575 0.5742; 0.4658 0.2513 0.5510; 0.9354 0.3744 0.5465; 0.5302 0.7757 0.5455; 0.9312 0.0166 0.5138; 0.5365 0.5097 0.4921; 0.0616 0.6309 0.4866; 0.4615 0.0330 0.4863; 0.0684 0.2766 0.4541; 0.4577 0.7732 0.4319; 0.5413 0.2853 0.4266; 0.9303 0.8896 0.4265; 0.9980 0.5336 0.3851; 0.5009 0.5415 0.3728; 0.5258 0.0297 0.3703; 0.0420 0.1361 0.3659; 0.0090 0.8047 0.3277; 0.4126 0.2937 0.3147; 0.4722 0.7818 0.3108; 0.9059 0.4210 0.3049; 0.1057 0.0640 0.2543", "Hf": "0.7099 0.2247 0.7230; 0.7408 0.7528 0.7210; 0.2549 0.4887 0.6766; 0.2643 0.0095 0.6634; 0.7259 0.7376 0.6097; 0.7406 0.2779 0.6027; 0.2676 0.9987 0.5510; 0.2599 0.5330 0.5449; 0.7283 0.2534 0.4904; 0.7385 0.7936 0.4834; 0.2827 0.5090 0.4341; 0.2533 0.0510 0.4240; 0.7089 0.7815 0.3689; 0.7237 0.3060 0.3569; 0.2127 0.5551 0.3235; 0.2559 0.0217 0.3132"}}, "notes_on_the_results": {"doubts": ["The bare film that its change counts from is only metastable, 0.20 J/m² over one that has left the phase, in r²SCAN+rVV10."]}, "run_times": ["a crystal's r²SCAN+rVV10 relaxation in VASP, with steps from PET-MAD (12 atoms): 430 s on 8 vCPUs (AMD EPYC).", "a crystal's r²SCAN+rVV10 relaxation in VASP, with steps from PET-MAD, 2 runs (12 atoms): 473 to 663 s each on 16 vCPUs (AMD EPYC, Intel Xeon).", "a search of the faces with the learned potential PET-MAD, 5 runs (48 to 51 atoms): 313 to 607 s each on 16 vCPUs (AMD EPYC, Intel Xeon).", "a film's r²SCAN+rVV10 relaxation in VASP, with steps from PET-MAD, 13 runs (48 to 51 atoms): 407 to 2,119 s each on 16 vCPUs (AMD EPYC, Intel Xeon).", "relaxations with the learned potential PET-MAD, 6 runs (48 to 51 atoms): 50 to 125 s each on 8 vCPUs (AMD EPYC, Intel Xeon).", "a film's single points in VASP, in r²SCAN+rVV10, r²SCAN, PBEsol and the LDA, with Bader's charges by critic2, 2 runs (48 to 51 atoms): 640 to 643 s each on 16 vCPUs (Intel Xeon).", "a film's one-shot HSE06 single point in VASP, after one in r²SCAN+rVV10, 2 runs (48 to 51 atoms): 628 to 904 s each on 16 vCPUs (Intel Xeon).", "a film's HSE06 single point in VASP, after one in r²SCAN+rVV10, 2 runs (48 to 51 atoms): 3,843 to 5,005 s each on 32 vCPUs (AMD EPYC, Intel Xeon).", "a crystal's single points in VASP, in r²SCAN+rVV10, r²SCAN, PBEsol and the LDA, with Bader's charges by critic2, 3 runs (12 atoms): 183 to 257 s each on 8 vCPUs (AMD EPYC).", "a crystal's one-shot HSE06 single point in VASP, after one in r²SCAN+rVV10, 4 runs (12 atoms): 124 to 227 s each on 8 vCPUs (AMD EPYC).", "a crystal's HSE06 single point in VASP, after one in r²SCAN+rVV10, 4 runs (12 atoms): 546 to 751 s each on 32 vCPUs (AMD EPYC).", "a crystal's single points in VASP, in r²SCAN+rVV10, r²SCAN, PBEsol and the LDA, with Bader's charges by critic2 (12 atoms): 176 s on 16 vCPUs (AMD EPYC).", "a molecule's r²SCAN+rVV10 relaxation in VASP, and its single points in the other functionals (3 atoms): 457 s on 16 vCPUs (AMD EPYC)."]}